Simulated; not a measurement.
{"formula": "BaFeRhP2", "space_group": "I-4m2", "property": "magnetic moments under pressure", "method": {"name": "r²SCAN, from cells of slightly less and more volume with the shape and atoms relaxed, at 0 K", "program": "dft", "known_error": "In our tests of r²SCAN on three strongly magnetic metals, the net moment's fall with pressure was within 12% of the measured one in two of them, but three times too small in YFe₂, and in 29 crystals whose d ln m/d ln V was 1 or more, another meta-GGA found no magnetic order in half, and typically differed by a factor of two in the rest."}, "notes": ["The remaining notes are on the crystal's structure and ground state.", "r²SCAN puts the magnetic metals Cr, Fe and Co too low in energy beside many of their compounds, so one that has been made can seem unstable, most of all where that element is among its competing phases.", "r²SCAN can give a metal moments that are too large, or that the real one lacks, and can choose the wrong order."], "caution": "Some of these results are doubtful; see the notes after them.", "structure": {"cell": {"a": 3.991, "c": 12.327}, "sites": [["Ba", "2a", 0, 0, 0], ["Fe", "2c", 0, 0.5, 0.25], ["Rh", "2d", 0, 0.5, 0.75], ["P", "4e", 0, 0, 0.3437]], "relaxed_in": "r²SCAN", "starting_structure": "a calculated one from the Open Quantum Materials Database"}, "values": {"log_moment_slope_with_log_volume": 1.21, "hydrostatic_bulk_modulus_GPa": 74.8}, "ground_state": {"method": "r²SCAN", "program": "dft", "energy_above_hull_meV_per_atom": 19, "magnetic_order": "antiferromagnetic"}, "notes_on_the_results": {"notes": ["With 2% less and more volume (steps of 0.02 in ln V), and the shape and atoms relaxed, in the same magnetic order, the pressure changes by +1.55 and −1.44 GPa, which is a bulk modulus of 74.8 GPa. Each 1% of volume changes a by 0.32% and c by 0.37%.", "The integral of the spin density's size, which is 0.59 μB per atom, changes by −2.53% when squeezed and by +2.32% when stretched, so d ln m/d ln V is 1.21.", "Its elastic constants didn't settle whether the structure is mechanically stable, and these results are for it with its symmetry kept."]}, "run_times": {"this_property": ["r²SCAN relaxation in a fixed cell, 8 runs (10 atoms, 480 k-points, spin-polarised): from 28 s (2 steps) to 42 s (3 steps) on 16 vCPUs (AMD EPYC), summing to 4.5 min."]}}